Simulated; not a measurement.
{"formula": "Ag4SiO4", "space_group": "P4_2/n", "property": "point defect", "of": {"defect": "V on Ag's site"}, "method": {"name": "r²SCAN supercell at one k-point, searched from several starting structures in PBEsol, corrected for its size, and set against HSE06's band edges", "program": "VASP 6.6.1, with our DFT code for the band edges and the permittivity, and pydefect 0.10.1 for the correction", "known_error": "Twenty-nine levels of Ti to Cu, nearly all in tetrahedral semiconductors, were 0.2 eV from measured ones on average, but both in gaps of over 3.5 eV were 0.8 too high; formation energies were 0.5 eV off for Schottky and Frenkel pairs, nearly all in halides, and a like calculation of neutral oxygen vacancies was 0.8 eV off."}, "notes": ["Charges from +4 to −2 were calculated, in a supercell of 72 atoms whose images lie 10.5 Å apart. There, at one mean-value k-point, away from Γ, VASP relaxed 41 defect structures with PBEsol, and then, with r²SCAN, the best at each charge that the defect held. A relaxation stops, often at its first step in the second functional, once it is predicted to gain under 4 meV more in the first or 8 meV in the second, and that gain is counted. One that runs out of steps may have up to 50 meV left. The size correction (after Kumagai and Oba) uses a static permittivity of 8.6 to 9.1 by axis.", "Only the nearest neighbours are listed, so longer bonds may be left out.", "The remaining notes are on the crystal's structure and ground state.", "r²SCAN puts Cu's and Ag's filled d levels too high, so such a compound's gap is typically 0.8 to 1.5 eV too narrow, and can close."], "caution": "Some of these results are doubtful; see the notes after them.", "values": {"stable_charges": null, "transition_levels": null, "formation_energy_with_fermi_level_at_valence_band_top_eV": null, "formation_energy_with_fermi_level_in_mid_gap_eV": null}, "structure": {"origin_choice": 2, "cell": {"a": 7.415, "c": 4.758}, "sites": [["Ag", "8g", 0.0733, 0.6389, 0.208], ["Si", "2a", 0.25, 0.25, 0.25], ["O", "8g", 0.0794, 0.1871, 0.0549]], "relaxed_in": "r²SCAN", "starting_structure": "a measured one from the Crystallography Open Database"}, "ground_state": {"method": "r²SCAN", "program": "our DFT code", "energy_above_hull_meV_per_atom": 0, "magnetic_order": "none"}, "notes_on_the_results": {"notes": ["The band edges are HSE06's, by our DFT code, 1.8 eV apart. Aligned by the mean electrostatic potential, HSE06's valence-band top lies 0.68 eV below r²SCAN's, and its conduction-band bottom 0.20 eV above r²SCAN's, whose gap is 0.97 eV with the supercell's settings. Unless it is said below, a deep level stays put while those edges move, so its depth changes by that edge's shift.", "The defect's levels aren't settled, since at a charge of +2 a run didn't finish or didn't settle.", "The study goes on without counting those runs of the defect, so none of the numbers below is settled. As the Fermi level rises through the gap, the defect's charge goes from +2 to +1, then 0, then −1. (+2/+1) lies 0.71 eV above the valence-band top and 1.14 eV below the conduction-band bottom. (+1/0) lies 1.25 eV above the valence-band top and 0.60 eV below the conduction-band bottom. (0/−1) lies 1.71 eV above the valence-band top and 0.14 eV below the conduction-band bottom.", "At a charge of +2, with two unpaired electrons and 82% of the atoms' spin on one V, it has 3 O at 1.82 to 1.85 Å, where Ag had 3 O at 2.12 to 2.58 Å, and lies 0.5 Å off the site. At a charge of +1, with three unpaired electrons and 77% of the atoms' spin on one V, it has 3 O at 1.87 to 1.90 Å, where Ag had 3 O at 2.12 to 2.58 Å, and lies 0.7 Å off the site. At a charge of 0, with two unpaired electrons and 92% of the atoms' spin on one V, it has 3 O at 1.89 to 1.93 Å, where Ag had 3 O at 2.12 to 2.58 Å, and lies 0.6 Å off the site. At a charge of −1, with one unpaired electron and 84% of the atoms' spin on one V, it has 3 O at 1.77 to 1.83 Å, where Ag had 3 O at 2.12 to 2.58 Å, and lies 0.5 Å off the site, and 2 Ag atoms have moved 0.7 Å off their sites.", "Formation energy, not settled: 6.11 eV with the Fermi level in mid-gap (4.47 eV at the valence-band top and 6.29 eV at the conduction-band bottom), with chemical potentials, counted from the elements at 0 K, of −8.34 eV for V and −0.03 eV for Ag, in equilibrium with solid SiO₂ from the Materials Project, solid Ag₃O from the Materials Project and solid Ag₃VO₄ from the Materials Project. By these energies the crystal can't form from O₂ at 1000 K and 1 bar (−1.10 eV for O), so the growth that needs the least of that gas is taken, whether or not it is the best.", "At a charge of +2 the defect can capture an electron from the conduction-band bottom, which frees 1.14 eV. Its luminescence isn't settled, since its levels aren't, so these numbers are only for information. The atoms then move, by 7.7 amu^½ Å in mass-weighted distance, and give 0.34 eV to phonons, so the emission peaks at 0.80 eV. Of that relaxation, 0.14 eV is the correction for the cell's size, mostly for the ions' polarisation beyond it. The motion and its forces are only those within the cell. By the forces that set off that motion, the phonons' mean energy is 72 meV, and so the Huang–Rhys factor is 4.7. That makes the band 0.37 eV wide at half its height in the cold, and 0.39 eV at 300 K. The two states' parabolas cross 0.47 eV up, which is the classical barrier to capture without light. Any error in HSE06's gap passes into these energies.", "At a charge of +2 at least one starting structure didn't settle, or rearranged the whole cell, and is left out. Where V has a partly filled d or f shell, its levels are less sure, since r²SCAN misplaces such a shell. The spin isn't settled, since with one unpaired electron the charge of +1 lies only about 0.05 eV higher than with three. At a charge of +4 a state with two unpaired electrons lay lowest in PBEsol, but had some of its charge in a band. So the one that was kept, with no unpaired electrons, may be an excited state, and that charge more stable than it seems."]}, "run_times": {"this_property": ["Our DFT code, r²SCAN single point (18 atoms, 45 k-points): 9 s on 4 vCPUs (AMD EPYC).", "Our DFT code, HSE06 single point with band energies (18 atoms, 54 k-points, bands at 2 k-points): 82 s on 16 vCPUs (AMD EPYC).", "Our DFT code, r²SCAN single point with band energies (18 atoms, 64 k-points, bands at 4 k-points): 10 s on 4 vCPUs (AMD EPYC).", "Our DFT code, r²SCAN DFPT Γ-point phonons, permittivity and Born charges with their ground state (18 atoms, 90 k-points, further k-points of its own for the field's response): 4.6 min on 4 vCPUs (Intel Xeon 6975P-C).", "pydefect, finite-size charge corrections, 45 runs: 2 to 5 s each on 4 vCPUs, summing to 1.8 min.", "Its runs, timed or not, include those on the perfect crystal, and any on an element, but not those behind its hull of competing phases."]}}